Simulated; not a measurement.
{"formula": "CoNi2Pt3", "space_group": "Cmmm", "property": "orbital make-up of the electronic states", "method": {"name": "r²SCAN, with Löwdin's projections of the states", "program": "our DFT code", "known_error": "In our tests on 61 crystals, our DFT code and VASP agreed within 0.05 eV on a centre and 1 point on a share nine times in ten, but another choice of orbitals often changes a share by 10 to 60% of itself, and typically moves a centre by 0.1 eV, or by 0.3 for an early metal's d and 0.7 for a metal's p."}, "notes": ["Our DFT code projects the states on free atoms' orbitals, made orthogonal by Löwdin's method, and our own script averages over energy, so counts and shares are approximate.", "A shell's centre is the mean energy of the middle 80% of its filled states, over all its element's atoms, and its marks are the means around their 10% and 90% points. Its count includes its share of the bonds, so a formally empty shell has one too.", "Energies are from the Fermi level, and states are counted down to −12 eV. A shell may have gaps between its marks, so its centre is a mean and needn't be a level. Weight in a distant band can pull a mark far out, and the centre too.", "Densities of states are of both spins, and are converged to about 5%, except beside narrow peaks and in dips. Those at the Fermi level are averaged over about 0.1 eV, so beside a steep edge they take in its tail.", "The rest of the states lies in shells that aren't named, such as most elements' outer s, or in no orbital, as between the atoms. Most metals' empty p shells aren't projected on, so their neighbours' counts and shares take in part of that weight.", "These states are calculated without spin–orbit coupling, which would split Pt 5d.", "The remaining notes are on the crystal's structure and ground state.", "r²SCAN puts the magnetic metals Cr, Fe and Co too low in energy beside many of their compounds, so one that has been made can seem unstable, most of all where that element is among its competing phases.", "r²SCAN can give a metal moments that are too large, or that the real one lacks, and can choose the wrong order."], "structure": {"cell": {"a": 3.808, "b": 11.447, "c": 7.262}, "sites": [["Co", "4i", 0, 0.3296, 0], ["Ni", "2a", 0, 0, 0], ["Ni", "2d", 0, 0, 0.5], ["Ni", "4j", 0, 0.3316, 0.5], ["Pt", "4l", 0, 0.5, 0.2496], ["Pt", "8n", 0, 0.1662, 0.2501]], "relaxed_in": "r²SCAN", "starting_structure": "a calculated one from the Alexandria database"}, "values": {"filled_shells": {"Co 3d": {"electrons_per_atom": 7.6, "centre_eV": -2.77, "lower_mark_eV": -5.3, "upper_mark_eV": -0.6}, "Ni 3d": {"electrons_per_atom": 8.7, "centre_eV": -2.1, "lower_mark_eV": -4.4, "upper_mark_eV": -0.6}, "Pt 5d": {"electrons_per_atom": 9.0, "centre_eV": -3.76, "lower_mark_eV": -6.1, "upper_mark_eV": -1.1}}, "states_at_the_fermi_level_per_eV_per_atom": 0.94, "mean_states_per_eV_per_atom_in_ranges_from_the_fermi_level": {"−1.5 to 0 eV": 1.48, "−0.3 to 0 eV": 0.93, "0 to 0.3 eV": 0.97, "0 to 1.5 eV": 0.72}, "shares_at_the_fermi_level_percent": {"Ni 3d": 48, "Pt 5d": 26, "Co 3d": 16, "the rest": 10}, "states_at_the_fermi_level_per_eV_per_atom_of_its_element": {"Co 3d": 0.93, "Ni 3d": 1.37, "Pt 5d": 0.48}}, "ground_state": {"method": "r²SCAN", "program": "our DFT code", "energy_above_hull_meV_per_atom": 5, "magnetic_order": "ferromagnetic"}, "notes_on_the_results": {"notes": ["Within 1.5 eV of the Fermi level the density of states, per eV and atom and averaged over about 0.1 eV, is highest (2.24) at −1.45 eV. Within 1.5 eV of the Fermi level it is lowest (0.28) at the upper end of that range."]}, "run_times": {"this_property": ["Our DFT code, r²SCAN single point with density of states (12 atoms, 500 k-points, 2,916-point k-mesh for the density of states, spin-polarised): 2.1 min on 16 vCPUs (AMD EPYC)."]}}